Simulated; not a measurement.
{"material": "amorphous Ga₀.₈Si₀.₂O₁.₁₆N₀.₂₉ on monolayer MoTe₂", "family": "amorphous insulators on monolayer channels", "design": {"channel": "MoTe2", "host": "Ga", "guest": "Si", "share": 0.2, "nitrogen": 0.2}, "what": "one cell of amorphous Ga₀.₈Si₀.₂O₁.₁₆N₀.₂₉", "formula": "Ga41N15O59Si10", "method": "Quenched from the melt with the learned potential PET-MAD, which also gave the vibrations, and relaxed with its cell in r²SCAN (our DFT code). The gap with vibrations is from one snapshot, so its difference from the gap at rest is noisy. A gap is at Γ. It passes over one filled level for every 20 anions, and up to as many empty ones that are spread over fewer than ten atoms. The optical permittivity is from r²SCAN in VASP.", "check_against_measurements": {"summary": "This method failed its check, against 20 barriers for holes by photoemission on MoS₂ and WS₂ of one or more layers. A change of insulator was 1.31 eV off (root mean square), where 0.5 was allowed and predicting no change gives 1.28. The values were 1.0 eV off, and the worst, one each of TiO₂ and ZnO, 2.5 eV. Three changes of channel on silica were 0.95 eV off, against 0.57. Six conduction edges by internal photoemission were from 0.4 eV too low to 1.4 eV too high. These figures are from before hydrogen was tethered to the anions in the melt. The channel's gap, which the barrier for electrons subtracts, is unchecked, as are the density, the permittivity and the bonds.", "properties": {}}, "caveats": ["By our own rule, a cell is partly crystallised if its cations' strongest Bragg peak is over half a perfect crystal's. Glassy ones have 0.15 to 0.4 of it, and some lie between.", "The hybrid's gaps of these glasses can miss those of real films by about 2 eV either way. Silica's is 9.9 eV against a measured 8.9 (Afanas'ev and Stesmans, 2000)."], "quench_ps": 13.8, "partly_crystallised": false, "density_g_cm3": 4.308, "optical_permittivity_zz": 3.322, "gap_ev": {"r2scan": 2.37, "hse06": 3.407, "dielectric_dependent_pbe0": 4.622, "dielectric_dependent_pbe0_with_vibrations": 4.289}, "cations": {"Ga": {"anions_around": 4.171, "median_bond_angstrom": 1.901}, "Si": {"anions_around": 4.0, "median_bond_angstrom": 1.645}}, "largest_force_left_ev_angstrom": 0.072, "structure_from_learned_potential": {"lattice_angstrom": [[12.12, 0.0, 0.0], [0.0, 12.12, 0.0], [0.0, 0.0, 12.12]], "sites_fractional": [["O", 0.4265, 0.344, 0.7172], ["O", 0.4904, 0.8797, 0.12], ["O", 0.0846, 0.1465, 0.5273], ["N", 0.4083, 0.366, 0.9975], ["Ga", 0.8715, 0.3577, 0.3635], ["O", 0.7957, 0.211, 0.8497], ["Ga", 0.4401, 0.8564, 0.2592], ["O", 0.5232, 0.386, 0.4696], ["Ga", 0.2878, 0.3823, 0.6417], ["O", 0.9113, 0.974, 0.8357], ["O", 0.7061, 0.369, 0.3392], ["O", 0.5138, 0.9458, 0.7246], ["Ga", 0.0063, 0.4935, 0.5643], ["N", 0.8805, 0.3601, 0.2036], ["Ga", 0.4567, 0.0872, 0.7447], ["O", 0.1243, 0.3075, 0.3413], ["Ga", 0.805, 0.0452, 0.1259], ["Ga", 0.5572, 0.4225, 0.0397], ["Ga", 0.6883, 0.1739, 0.7459], ["Ga", 0.5618, 0.122, 0.2268], ["Si", 0.5253, 0.6649, 0.4141], ["Si", 0.2, 0.3553, 0.4398], ["Ga", 0.9682, 0.8071, 0.1881], ["Ga", 0.3173, 0.1441, 0.5823], ["O", 0.1039, 0.2826, 0.1213], ["Ga", 0.406, 0.324, 0.3495], ["Ga", 0.0849, 0.9899, 0.5297], ["O", 0.8094, 0.7725, 0.9544], ["Ga", 0.0258, 0.6541, 0.3857], ["O", 0.8976, 0.9518, 0.2101], ["O", 0.6159, 0.5689, 0.3783], ["Ga", 0.2514, 0.0336, 0.3368], ["O", 0.895, 0.363, 0.9878], ["N", 0.4787, 0.1269, 0.0923], ["Si", 0.6553, 0.5023, 0.7918], ["O", 0.123, 0.9134, 0.8697], ["Ga", 0.2642, 0.5563, 0.4857], ["Ga", 0.6505, 0.9495, 0.648], ["O", 0.6846, 0.2919, 0.6443], ["O", 0.4055, 0.6108, 0.3816], ["O", 0.4472, 0.6908, 0.7672], ["O", 0.7421, 0.0576, 0.6759], ["Ga", 0.959, 0.2664, 0.0951], ["Ga", 0.7732, 0.3551, 0.9009], ["N", 0.2967, 0.0946, 0.7405], ["O", 0.7178, 0.1461, 0.2167], ["O", 0.9677, 0.4124, 0.6895], ["N", 0.1875, 0.6563, 0.3978], ["O", 0.1905, 0.3232, 0.7421], ["O", 0.0774, 0.95, 0.6689], ["N", 0.1504, 0.4455, 0.5338], ["Ga", 0.922, 0.1198, 0.8855], ["Si", 0.5918, 0.4386, 0.3632], ["O", 0.979, 0.7989, 0.3431], ["O", 0.6469, 0.3118, 0.0834], ["N", 0.6174, 0.4051, 0.8907], ["O", 0.485, 0.5623, 0.0485], ["O", 0.6516, 0.6209, 0.8512], ["N", 0.4877, 0.1576, 0.6008], ["Si", 0.624, 0.8957, 0.3901], ["N", 0.1613, 0.9354, 0.413], ["Ga", 0.7347, 0.2994, 0.201], ["Ga", 0.8904, 0.9239, 0.366], ["Si", 0.7822, 0.6897, 0.0549], ["O", 0.8737, 0.425, 0.4977], ["Ga", 0.4859, 0.3199, 0.8554], ["Si", 0.0222, 0.9066, 0.7808], ["N", 0.6937, 0.003, 0.0257], ["Ga", 0.4996, 0.0842, 0.4617], ["O", 0.3435, 0.5274, 0.6117], ["O", 0.0284, 0.5685, 0.2595], ["O", 0.568, 0.9974, 0.3174], ["O", 0.6519, 0.7213, 0.0834], ["N", 0.2392, 0.5635, 0.145], ["O", 0.7524, 0.8781, 0.3901], ["O", 0.8539, 0.7185, 0.1606], ["Si", 0.9516, 0.157, 0.5026], ["O", 0.9741, 0.6297, 0.5208], ["Ga", 0.4733, 0.5992, 0.6532], ["Ga", 0.9013, 0.4811, 0.0934], ["Ga", 0.3605, 0.2344, 0.0687], ["Ga", 0.3897, 0.9907, 0.0794], ["O", 0.9018, 0.2137, 0.3946], ["N", 0.0488, 0.1834, 0.8312], ["O", 0.0942, 0.7402, 0.1415], ["Ga", 0.8226, 0.8252, 0.8165], ["Ga", 0.5607, 0.6632, 0.9647], ["O", 0.7812, 0.556, 0.0403], ["Ga", 0.2508, 0.9823, 0.8459], ["O", 0.4974, 0.1942, 0.3467], ["N", 0.5531, 0.1702, 0.8427], ["Ga", 0.5351, 0.3108, 0.6029], ["O", 0.5062, 0.4099, 0.2627], ["O", 0.1611, 0.116, 0.2524], ["O", 0.2925, 0.4348, 0.373], ["Ga", 0.5916, 0.111, 0.9827], ["Ga", 0.296, 0.625, 0.2747], ["O", 0.7798, 0.451, 0.7685], ["Ga", 0.2115, 0.8036, 0.3817], ["O", 0.9309, 0.0187, 0.4799], ["N", 0.2976, 0.2798, 0.5106], ["Si", 0.1701, 0.2449, 0.2294], ["O", 0.5273, 0.6864, 0.5445], ["O", 0.5879, 0.9529, 0.5092], ["Si", 0.0973, 0.6041, 0.1465], ["O", 0.3047, 0.275, 0.2123], ["Ga", 0.2029, 0.201, 0.8398], ["O", 0.3518, 0.9865, 0.2319], ["O", 0.9059, 0.1316, 0.045], ["O", 0.2703, 0.1674, 0.9691], ["Ga", 0.3393, 0.4948, 0.0574], ["O", 0.0309, 0.5418, 0.0503], ["O", 0.3576, 0.9509, 0.941], ["Ga", 0.0353, 0.2805, 0.7158], ["Ga", 0.8252, 0.3621, 0.634], ["O", 0.5831, 0.4968, 0.6801], ["O", 0.6943, 0.826, 0.7302], ["O", 0.3481, 0.0516, 0.4588], ["Ga", 0.6207, 0.87, 0.0434], ["O", 0.9096, 0.2212, 0.6157], ["N", 0.5444, 0.7888, 0.3506], ["O", 0.3097, 0.7794, 0.2644], ["O", 0.5443, 0.8085, 0.9263], ["O", 0.9571, 0.7912, 0.7619], ["Ga", 0.5403, 0.8047, 0.7775]]}, "structure_after_r2scan": {"lattice_angstrom": [[11.717, 0.413, 0.356], [0.413, 12.547, 0.082], [0.356, 0.082, 11.281]], "sites_fractional": [["O", 0.4266, 0.3622, 0.7024], ["O", 0.502, 0.8869, 0.0551], ["O", 0.0837, 0.0956, 0.5465], ["N", 0.432, 0.3752, 0.9881], ["Ga", 0.9621, 0.3417, 0.3429], ["O", 0.7926, 0.1928, 0.855], ["Ga", 0.4296, 0.8355, 0.2039], ["O", 0.5217, 0.3956, 0.4492], ["Ga", 0.2705, 0.3772, 0.6688], ["O", 0.9387, 0.9996, 0.7906], ["O", 0.724, 0.385, 0.3343], ["O", 0.512, 0.9641, 0.7634], ["Ga", 0.0107, 0.4889, 0.5886], ["N", 0.9146, 0.3348, 0.1845], ["Ga", 0.4546, 0.1052, 0.7337], ["O", 0.1319, 0.3384, 0.3428], ["Ga", 0.8173, 0.042, 0.1377], ["Ga", 0.5786, 0.4328, 0.0471], ["Ga", 0.7063, 0.1663, 0.7093], ["Ga", 0.5754, 0.12, 0.2212], ["Si", 0.5125, 0.6765, 0.4159], ["Si", 0.2132, 0.3812, 0.4523], ["Ga", 0.9174, 0.7805, 0.2002], ["Ga", 0.2336, 0.1382, 0.5746], ["O", 0.1371, 0.304, 0.1039], ["Ga", 0.4302, 0.3384, 0.3185], ["Ga", 0.0716, 0.9426, 0.5057], ["O", 0.824, 0.7703, 0.0594], ["Ga", 0.008, 0.6487, 0.4089], ["O", 0.8811, 0.9312, 0.2232], ["O", 0.609, 0.5809, 0.3675], ["Ga", 0.2391, 0.0259, 0.3174], ["O", 0.9113, 0.3786, 0.9484], ["N", 0.4997, 0.1288, 0.0801], ["Si", 0.6728, 0.5152, 0.7646], ["O", 0.1191, 0.8836, 0.8482], ["Ga", 0.2468, 0.6184, 0.5308], ["Ga", 0.6337, 0.9282, 0.6435], ["O", 0.6793, 0.2968, 0.6291], ["O", 0.3922, 0.6184, 0.4063], ["O", 0.4625, 0.7263, 0.8414], ["O", 0.7244, 0.0359, 0.6548], ["Ga", 0.0055, 0.2424, 0.067], ["Ga", 0.77, 0.3271, 0.9221], ["N", 0.2762, 0.094, 0.7374], ["O", 0.7298, 0.1465, 0.2337], ["O", 0.9706, 0.3864, 0.6982], ["N", 0.1714, 0.6677, 0.396], ["O", 0.1974, 0.3424, 0.8135], ["O", 0.0562, 0.8642, 0.6353], ["N", 0.1778, 0.4783, 0.5611], ["Ga", 0.9307, 0.1104, 0.8853], ["Si", 0.6047, 0.4549, 0.3481], ["O", 0.9561, 0.7888, 0.3685], ["O", 0.6898, 0.3172, 0.0742], ["N", 0.6483, 0.4156, 0.8724], ["O", 0.4954, 0.5669, 0.0254], ["O", 0.7099, 0.6215, 0.8379], ["N", 0.4913, 0.1621, 0.5859], ["Si", 0.5829, 0.8935, 0.3938], ["N", 0.1425, 0.9232, 0.36], ["Ga", 0.7644, 0.2891, 0.2153], ["Ga", 0.8596, 0.9107, 0.3894], ["Si", 0.7573, 0.6664, 0.127], ["O", 0.9251, 0.4087, 0.4818], ["Ga", 0.5143, 0.3397, 0.8354], ["Si", 0.0026, 0.8816, 0.7707], ["N", 0.7171, 0.0044, 0.0267], ["Ga", 0.4701, 0.0855, 0.4551], ["O", 0.3066, 0.6405, 0.6683], ["O", 0.0239, 0.5466, 0.2827], ["O", 0.5467, 0.0034, 0.3168], ["O", 0.6287, 0.7129, 0.0932], ["N", 0.2372, 0.5485, 0.1475], ["O", 0.7164, 0.8777, 0.4052], ["O", 0.8143, 0.6768, 0.2509], ["Si", 0.9497, 0.1353, 0.508], ["O", 0.9621, 0.6223, 0.5597], ["Ga", 0.4552, 0.6586, 0.6888], ["Ga", 0.9067, 0.4646, 0.0899], ["Ga", 0.3923, 0.2459, 0.0547], ["Ga", 0.3871, 0.0225, 0.0529], ["O", 0.9431, 0.2007, 0.3857], ["N", 0.052, 0.2028, 0.8972], ["O", 0.0728, 0.7241, 0.1696], ["Ga", 0.774, 0.7591, 0.7791], ["Ga", 0.5802, 0.6697, 0.9403], ["O", 0.7676, 0.5423, 0.0832], ["Ga", 0.232, 0.9673, 0.8193], ["O", 0.4985, 0.2044, 0.3375], ["N", 0.56, 0.1839, 0.8259], ["Ga", 0.5301, 0.3015, 0.577], ["O", 0.5311, 0.4291, 0.2278], ["O", 0.1723, 0.1453, 0.2523], ["O", 0.312, 0.4331, 0.3683], ["Ga", 0.6197, 0.1075, 0.9571], ["Ga", 0.2934, 0.6075, 0.2851], ["O", 0.7702, 0.4822, 0.6658], ["Ga", 0.1669, 0.792, 0.2949], ["O", 0.9172, 0.0099, 0.4828], ["N", 0.2518, 0.2802, 0.543], ["Si", 0.192, 0.2666, 0.225], ["O", 0.5223, 0.7086, 0.551], ["O", 0.5282, 0.9403, 0.522], ["Si", 0.0918, 0.5881, 0.1598], ["O", 0.328, 0.2876, 0.2057], ["Ga", 0.2113, 0.1926, 0.8611], ["O", 0.3416, 0.9702, 0.1997], ["O", 0.9246, 0.1184, 0.0568], ["O", 0.3002, 0.1528, 0.9861], ["Ga", 0.3516, 0.5042, 0.0405], ["O", 0.0245, 0.5464, 0.0509], ["O", 0.3371, 0.9385, 0.9292], ["Ga", 0.0324, 0.3409, 0.8299], ["Ga", 0.8298, 0.3523, 0.6052], ["O", 0.5448, 0.5406, 0.7252], ["O", 0.7126, 0.8016, 0.6462], ["O", 0.3151, 0.0608, 0.4517], ["Ga", 0.6835, 0.8623, 0.0338], ["O", 0.8789, 0.2014, 0.6143], ["N", 0.5189, 0.7928, 0.3319], ["O", 0.3096, 0.7496, 0.2114], ["O", 0.6491, 0.8148, 0.8881], ["O", 0.9175, 0.7895, 0.8102], ["Ga", 0.4812, 0.8658, 0.8817]]}, "run_times": ["r²SCAN and HSE06 on the channel in our DFT code, 2 runs (3 to 12 atoms): 17 to 235 s each on 16 vCPUs (AMD EPYC, Intel Xeon).", "melt, quench and vibrations of the glass with PET-MAD, 6 runs (125 atoms): 1,916 to 2,799 s each on 4 vCPUs (AMD EPYC).", "r²SCAN relaxation of the glass in our DFT code, 6 runs (125 atoms): 270 to 774 s each on 16 vCPUs (AMD EPYC, Intel Xeon).", "levels of the glass in our DFT code, once with HSE06 and twice with dielectric-dependent PBE0, 6 runs (125 atoms): 382 to 780 s each on 16 vCPUs (AMD EPYC).", "melt and quench of the film with PET-MAD, 16 runs (183 atoms): 1,636 to 3,829 s each on 4 vCPUs (AMD EPYC, Intel Xeon).", "relaxation of the sheet on the film with PET-MAD and D3, 16 runs (219 atoms): 461 to 968 s each on 4 vCPUs (AMD EPYC, Intel Xeon).", "r²SCAN+rVV10 relaxation of the stack in our DFT code, 16 runs (219 atoms): 124 to 299 s each on 16 vCPUs (AMD EPYC, Intel Xeon)."]}